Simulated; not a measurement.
{"formula": "Tm6ReO12", "space_group": "R-3", "property": "band gap and magnetic moments under pressure", "method": {"name": "r²SCAN, from cells of slightly less and more volume with the shape and atoms relaxed, at 0 K", "program": "our DFT code", "known_error": "In our tests of r²SCAN on nine mostly stiff crystals without moments, the gap's dE/d ln V was on average 1.0 eV from the measured one and its dE/dP 7 meV per GPa, though a soft crystal's error per GPa can be many times that, and those tests say nothing of a magnet's slopes; none of those tests used our PAW files with 4f in the core."}, "notes": ["With 4f held in the core, the band edges are those of the other electrons, and the real crystal may have a 4f level between them.", "The slopes leave out spin–orbit coupling, which can change them.", "The remaining notes are on the crystal's structure and ground state.", "Tm is calculated as trivalent, with its 4f electrons held in the core, so their moment and levels are left out. Its PAW file is pslibrary's, regenerated with an added f projector that was set by agreement with VASP.", "Tm's empty 4f level may really lie below the conduction band, and narrow the gap.", "The ground state's values with spin–orbit coupling are our DFT code's without it, plus the changes that VASP finds in r²SCAN, since our DFT code can't add it with our PAW files that hold 4f electrons in the core.", "The magnetic orders were compared without spin–orbit coupling, which is strong on Re, and can change which is lowest.", "r²SCAN can choose the wrong magnetic order, or give one to a crystal that really has none."], "caution": "Some of these results are doubtful; see the notes after them.", "structure": {"cell": {"a": 9.605, "c": 9.116}, "sites": [["Tm", "18f", 0.0405, 0.2536, 0.6433], ["Re", "3a", 0, 0, 0], ["O", "18f", 0.0315, 0.2221, 0.3992], ["O", "18f", 0.0368, 0.1863, 0.8882]], "relaxed_in": "r²SCAN", "starting_structure": "a measured one from the Crystallography Open Database"}, "values": {"gap_slope_with_pressure_meV_per_GPa": 0.1, "gap_slope_with_log_volume_eV": -0.01, "least_direct_gap_slope_with_log_volume_eV": -0.01, "log_moment_slope_with_log_volume": 0.09, "hydrostatic_bulk_modulus_GPa": 170}, "ground_state": {"method": "r²SCAN", "program": "our DFT code", "energy_above_hull_meV_per_atom": 0, "band_gap_eV": 0.45, "band_gap_with_spin_orbit_eV": 0.4, "magnetic_order_without_4f_moments": "ferromagnetic", "kind_of_order_is_decided_in_this_method": false}, "notes_on_the_results": {"notes": ["With 2% less and more volume (steps of 0.02 in ln V), and the shape and atoms relaxed, in the same magnetic order, the pressure changes by +3.55 and −3.24 GPa, which is a bulk modulus of 170 GPa. Each 1% of volume changes a by 0.33% and c by 0.34%.", "The r²SCAN gap changes by 0 meV when squeezed and by 0 meV when stretched, so dE/d ln V is −0.01 eV and dE/dP is 0.1 meV per GPa.", "The gap stays direct, so the least direct gap has nearly the same slope.", "The integral of the spin density's size, which is 0.06 μB per atom, changes by −0.18% when squeezed and by +0.18% when stretched, so d ln m/d ln V is 0.09. The net moment doesn't change.", "A slope of under 1 eV in the volume is within the method's error, so even its sign is unsure.", "The remaining notes are on the crystal's structure and ground state.", "The magnetic order is undecided, since the lowest states are too close to rank with confidence.", "Without a U, the gap in r²SCAN of a compound with moments on an open d shell can be several times too narrow."]}, "run_times": {"this_property": ["Our DFT code, r²SCAN relaxation in a fixed cell, 5 runs (19 atoms, 160 k-points, spin-polarised): from 20 s (2 steps) to 41 s (5 steps) on 16 vCPUs (AMD EPYC), summing to 2.4 min.", "Our DFT code, r²SCAN single point with band energies, 3 runs (19 atoms, 160 k-points, bands at 40 k-points, spin-polarised): 16 to 20 s each on 16 vCPUs (AMD EPYC), summing to 53 s.", "Together these used 53 vCPU-minutes."]}}